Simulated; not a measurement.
{"material": "amorphous SiO₂/largely crystalline HfO₂ with an oxide layer of 75% B and 25% Ti", "family": "dipole layers between amorphous silica and largely crystalline hafnia", "design": {"dopant": "B", "codopant": "Ti", "share": 25}, "added_cations_1e14_per_cm2": {"B": 5.44, "Ti": 1.81}, "method": "Learned potentials made this structure. NEP89 quenched the two films, and PET-MAD relaxed them, and then, with every mass set to 25 u, melted the middle of the stack at 5000 K, held it at 3200 K for 4.5 ps, cooled it to 1400 K in 9 ps and then to 100 K, and relaxed it. r²SCAN at 500 eV (PAW, Γ point, dipole correction) then relaxed it for up to 12 steps, towards 0.12 eV/Å. Atoms tagged 0 stayed where the potentials put them, and those tagged 2 moved as one body. The undoped stacks' and crystalline oxides' values were calculated beforehand in the DFT code, with the same PAW files. A threshold shift is the vacuum step of a blank, which is the same stack with a layer of HfO₂, less this stack's.", "check_against_measurements": "This method missed its check: for six elements, differences between mean shifts were 0.32 V off, where 0.25 was allowed and predicting no change gives 0.44. That supports a large change's direction, and not its size. The other quantities are unchecked. No measured shift was compared for B. Measured with Ti alone, in other stacks: about +0.25 V for 1 nm of its oxide (Maeng et al., Applied Physics Letters 96, 082905, 2010).", "limits": "There is no silicon channel, gate metal or fixed charge, and the layer was put at the interface by hand. The potentials have no explicit long-range electrostatics. PET-MAD's energies favour large dipoles more than r²SCAN's do, so it probably exaggerates differences between layers. The slab's free faces can set its gap. The melt's height is fixed by an assumed volume for each oxide, which the added thickness mostly repeats.", "note": "This is one small glass. Its step scatters from glass to glass by 0.6 to 1.2 V, depending on the layer, so only the mean of many is a prediction. A state's shares are as the DFT code divides it among the atoms, and another division would give other shares.", "zero_of_the_shifts": "The blank only adds HfO₂ to HfO₂, which should shift nothing, yet its vacuum step lies 0.26 ± 0.05 V from that of the stack with no layer, for an unknown cause. So the zero of these shifts is unsure by about that much, and those from the blank were mostly more negative than the measured ones. This layer's mean shift is negative from the blank and positive from the stack with no layer, so the calculation doesn't show which way it moves a threshold.", "threshold_shift_of_all_cells_V": {"mean": -0.088, "standard_error": 0.072, "cells": 128, "mean_from_the_stack_with_no_layer": 0.177}, "r2SCAN": {"vacuum_step_hafnia_less_silica_eV": -2.312, "slab_gap_eV": 3.417, "highest_filled_state_shares": {"O": 0.95, "Si": 0.01, "Hf": 0.02, "Ti": 0.0, "B": 0.02}, "lowest_empty_state_shares": {"O": 0.2, "Si": 0.0, "Hf": 0.04, "Ti": 0.76, "B": 0.01}, "threshold_shift_V": 0.309, "largest_force_left_eV_per_angstrom": 0.098, "dopants": {"B": {"effective_coordination_number": 2.93, "oxygen_bond_angstrom": 1.37, "share_of_its_oxygens_on_Si": 0.21, "share_of_its_oxygens_on_Hf": 0.64}, "Ti": {"effective_coordination_number": 4.36, "oxygen_bond_angstrom": 1.888, "share_of_its_oxygens_on_Si": 0.11, "share_of_its_oxygens_on_Hf": 0.89}}, "Si_O_Si_bridges": 45, "oxygens_on_one_Si": 6, "O_O_bonds": 0}, "structure_from_the_learned_potentials": {"cell_angstrom": [10.5, 10.5, 30.0], "elements": "O O Si O Si Si Si O O O O Si O O O O O O O Si O Si O Si O Si Si O O Si O Si O O O O O Si O O Si O Si Si O O Si O O O O Si Si O O O Si O Si O O O O O O O O Si O Si Si O Hf O O Hf O Hf O O Hf O Hf O O O O O Hf Hf O O Hf O O O O Hf O O Hf O O O O O O O Hf Hf O O O O Hf O Hf O Hf Hf O O Hf Hf Hf O O Hf O O Hf O Hf O O O O Hf O Hf O O O O O Ti O B B O O O O Ti B O B O O O B B O O O", "tags": "011100011011011010010101011011011011110001000101111110110001100010011101221111111222212112211211212112111122122121222221122211212222211122112121111111111111111111111", "positions_angstrom": [[1.367, 3.552, 9.517], [2.187, 5.359, 11.282], [6.891, 4.818, 10.011], [5.23, 4.03, 12.818], [2.68, 0.043, 7.722], [1.785, 3.06, 8.02], [7.221, 2.867, 6.405], [4.275, 9.297, 13.367], [8.877, 9.04, 11.392], [1.906, 1.447, 7.953], [6.551, 10.028, 12.11], [3.86, 7.872, 12.726], [5.672, 4.278, 9.108], [8.217, 7.914, 16.717], [4.91, 6.718, 13.116], [3.459, 10.0, 9.068], [3.264, 0.281, 19.964], [0.466, 3.497, 7.095], [2.461, 7.602, 9.047], [2.357, 2.189, 14.818], [6.526, 1.433, 6.004], [1.371, 6.332, 12.306], [8.234, 2.994, 7.758], [7.751, 10.134, 10.998], [9.153, 5.465, 7.028], [5.882, 5.5, 12.712], [8.732, 1.967, 14.301], [6.089, 9.77, 7.238], [8.436, 1.115, 10.993], [5.411, 10.474, 13.206], [8.081, 5.749, 9.346], [10.481, 8.868, 11.328], [1.117, 3.053, 12.028], [5.876, 3.805, 6.618], [3.026, 3.039, 13.634], [0.362, 7.301, 11.507], [9.268, 3.742, 11.734], [2.075, 3.766, 10.942], [10.291, 7.312, 8.341], [7.688, 7.738, 7.816], [4.943, 3.433, 7.929], [9.341, 0.499, 14.024], [8.811, 6.591, 8.148], [9.366, 3.856, 6.875], [3.839, 0.305, 6.574], [3.8, 8.217, 11.159], [5.399, 0.698, 6.97], [3.529, 3.068, 11.062], [7.146, 3.341, 10.636], [9.872, 3.895, 16.872], [2.405, 7.256, 13.16], [10.451, 3.832, 12.822], [8.133, 2.587, 11.61], [5.242, 8.067, 9.028], [6.35, 5.778, 11.195], [1.654, 3.18, 15.869], [3.756, 8.474, 9.599], [8.5, 3.417, 5.486], [6.584, 8.789, 8.405], [4.799, 1.349, 12.601], [0.458, 5.326, 13.213], [1.533, 9.385, 7.425], [3.312, 3.668, 7.718], [7.314, 9.8, 9.454], [5.85, 0.216, 14.754], [0.505, 9.265, 9.818], [5.182, 1.82, 8.161], [0.306, 10.296, 14.086], [7.64, 2.291, 13.144], [4.198, 2.836, 12.54], [1.046, 8.33, 8.604], [0.612, 9.677, 12.598], [8.501, 9.656, 22.98], [5.003, 0.591, 24.507], [6.615, 8.643, 18.903], [10.073, 8.133, 16.85], [8.184, 1.629, 20.498], [3.02, 5.38, 19.825], [9.898, 6.781, 18.672], [5.266, 9.342, 20.886], [9.958, 2.623, 20.444], [10.248, 5.524, 22.698], [1.496, 4.405, 22.984], [3.251, 0.268, 22.695], [3.249, 5.515, 22.689], [10.285, 4.154, 19.278], [10.251, 0.273, 22.687], [8.475, 9.397, 20.782], [1.226, 3.202, 17.764], [6.751, 6.991, 24.08], [1.499, 0.59, 24.508], [1.89, 5.224, 17.861], [6.949, 0.011, 19.842], [1.496, 3.032, 24.458], [4.17, 7.099, 17.697], [1.432, 0.933, 14.37], [4.996, 3.033, 24.462], [6.315, 7.336, 17.183], [3.248, 2.989, 22.502], [7.561, 0.696, 18.079], [6.671, 3.183, 20.312], [8.498, 5.844, 24.514], [1.327, 9.418, 20.805], [1.887, 7.03, 20.125], [3.061, 3.354, 18.88], [1.845, 4.337, 20.952], [10.249, 8.247, 22.501], [6.75, 8.245, 22.497], [6.533, 7.461, 20.483], [10.25, 6.994, 24.086], [5.0, 5.842, 24.503], [4.56, 6.848, 20.392], [10.251, 2.997, 22.5], [8.424, 4.198, 20.912], [3.251, 6.988, 24.077], [3.25, 8.241, 22.493], [10.251, 1.74, 24.082], [6.752, 0.272, 22.69], [6.751, 1.738, 24.085], [3.433, 2.228, 20.474], [7.588, 3.445, 18.511], [8.501, 0.59, 24.508], [1.5, 9.655, 22.979], [3.25, 1.738, 24.086], [10.213, 8.076, 20.282], [4.853, 4.098, 20.772], [8.499, 8.285, 24.454], [3.341, 8.604, 20.365], [4.999, 8.283, 24.451], [8.502, 3.032, 24.456], [4.999, 4.4, 22.983], [6.751, 5.52, 22.692], [8.5, 4.407, 22.986], [1.306, 1.757, 20.31], [10.277, 1.683, 18.323], [8.601, 6.764, 20.772], [1.502, 8.284, 24.452], [5.001, 9.654, 22.979], [5.511, 1.564, 20.155], [1.449, 0.142, 18.993], [1.502, 5.843, 24.509], [4.612, 0.027, 16.912], [6.745, 2.993, 22.505], [9.966, 3.033, 14.13], [7.169, 5.485, 13.681], [8.762, 5.486, 19.392], [2.816, 8.954, 18.385], [3.052, 7.826, 17.639], [7.419, 5.521, 15.021], [1.896, 7.408, 16.919], [0.214, 9.222, 15.305], [8.746, 5.34, 15.327], [6.991, 6.031, 18.973], [8.476, 2.143, 17.542], [3.583, 0.894, 16.691], [2.426, 1.084, 17.481], [1.403, 6.132, 17.014], [6.497, 5.783, 15.964], [3.67, 1.589, 15.544], [5.687, 8.703, 15.954], [5.404, 10.002, 15.857], [9.738, 5.002, 16.148], [8.118, 2.092, 15.773], [0.231, 6.059, 16.25], [10.465, 9.257, 18.538]]}, "structure_after_r2SCAN": {"cell_angstrom": [10.5, 10.5, 30.0], "elements": "O O Si O Si Si Si O O O O Si O O O O O O O Si O Si O Si O Si Si O O Si O Si O O O O O Si O O Si O Si Si O O Si O O O O Si Si O O O Si O Si O O O O O O O O Si O Si Si O Hf O O Hf O Hf O O Hf O Hf O O O O O Hf Hf O O Hf O O O O Hf O O Hf O O O O O O O Hf Hf O O O O Hf O Hf O Hf Hf O O Hf Hf Hf O O Hf O O Hf O Hf O O O O Hf O Hf O O O O O Ti O B B O O O O Ti B O B O O O B B O O O", "tags": "011100011011011010010101011011011011110001000101111110110001100010011101221111111222212112211211212112111122122121222221122211212222211122112121111111111111111111111", "positions_angstrom": [[1.367, 3.552, 9.517], [2.248, 5.384, 11.237], [6.885, 4.835, 10.022], [5.323, 4.111, 12.871], [2.68, 0.043, 7.722], [1.785, 3.06, 8.02], [7.221, 2.867, 6.405], [4.323, 9.349, 13.38], [8.915, 9.064, 11.4], [1.906, 1.447, 7.953], [6.573, 10.009, 12.067], [3.947, 7.904, 12.735], [5.672, 4.278, 9.108], [8.644, 7.794, 16.776], [5.061, 6.811, 13.157], [3.459, 10.0, 9.068], [3.744, 0.214, 19.949], [0.466, 3.497, 7.095], [2.461, 7.602, 9.047], [2.533, 2.13, 14.768], [6.526, 1.433, 6.004], [1.448, 6.34, 12.288], [8.234, 2.994, 7.758], [7.778, 10.138, 10.978], [9.153, 5.465, 7.028], [6.019, 5.566, 12.754], [8.885, 1.953, 14.312], [6.089, 9.77, 7.238], [8.434, 1.132, 10.981], [5.492, 10.498, 13.185], [8.081, 5.749, 9.346], [10.514, 8.867, 11.328], [1.236, 3.056, 12.012], [5.876, 3.805, 6.618], [3.148, 3.059, 13.624], [0.412, 7.309, 11.526], [9.364, 3.702, 11.717], [2.155, 3.787, 10.91], [10.291, 7.312, 8.341], [7.688, 7.738, 7.816], [4.943, 3.433, 7.929], [9.479, 0.471, 14.074], [8.811, 6.591, 8.148], [9.366, 3.856, 6.875], [3.839, 0.305, 6.574], [3.831, 8.245, 11.167], [5.399, 0.698, 6.97], [3.634, 3.13, 11.052], [7.159, 3.392, 10.719], [10.198, 3.888, 16.915], [2.506, 7.239, 13.151], [10.557, 3.817, 12.794], [8.18, 2.598, 11.63], [5.242, 8.067, 9.028], [6.378, 5.824, 11.201], [1.892, 3.096, 15.874], [3.756, 8.474, 9.599], [8.5, 3.417, 5.486], [6.584, 8.789, 8.405], [4.934, 1.412, 12.612], [0.549, 5.315, 13.186], [1.533, 9.385, 7.425], [3.312, 3.668, 7.718], [7.314, 9.8, 9.454], [6.084, 0.172, 14.689], [0.505, 9.265, 9.818], [5.182, 1.82, 8.161], [0.45, 10.281, 14.058], [7.762, 2.284, 13.187], [4.321, 2.902, 12.527], [1.046, 8.33, 8.604], [0.695, 9.68, 12.564], [9.022, 9.534, 22.994], [5.524, 0.47, 24.521], [7.089, 8.571, 18.927], [10.486, 8.087, 16.851], [8.669, 1.54, 20.53], [3.523, 5.322, 19.783], [10.384, 6.714, 18.683], [5.767, 9.255, 20.907], [10.427, 2.542, 20.441], [10.769, 5.402, 22.712], [2.017, 4.283, 22.998], [3.772, 0.146, 22.709], [3.77, 5.394, 22.703], [10.777, 4.104, 19.322], [10.772, 0.151, 22.701], [8.965, 9.293, 20.8], [1.635, 3.165, 17.787], [7.271, 6.87, 24.094], [2.019, 0.468, 24.522], [2.284, 5.168, 17.811], [7.439, -0.056, 19.864], [2.017, 2.91, 24.472], [4.547, 7.008, 17.729], [1.577, 0.917, 14.304], [5.516, 2.912, 24.476], [6.713, 7.32, 17.21], [3.769, 2.868, 22.516], [8.029, 0.623, 18.105], [7.155, 3.098, 20.338], [9.018, 5.722, 24.528], [1.833, 9.328, 20.821], [2.381, 6.95, 20.125], [3.537, 3.305, 18.84], [2.416, 4.232, 20.95], [10.77, 8.125, 22.515], [7.27, 8.123, 22.511], [7.041, 7.379, 20.499], [10.771, 6.872, 24.1], [5.521, 5.72, 24.517], [5.061, 6.771, 20.382], [10.772, 2.875, 22.514], [8.918, 4.105, 20.931], [3.772, 6.867, 24.09], [3.771, 8.12, 22.507], [10.772, 1.618, 24.096], [7.272, 0.151, 22.704], [7.272, 1.616, 24.099], [3.902, 2.19, 20.452], [8.037, 3.377, 18.553], [9.022, 0.469, 24.522], [2.021, 9.534, 22.993], [3.771, 1.617, 24.1], [10.714, 7.992, 20.287], [5.348, 4.007, 20.784], [9.02, 8.164, 24.467], [3.841, 8.544, 20.356], [5.52, 8.162, 24.465], [9.023, 2.91, 24.469], [5.52, 4.279, 22.997], [7.272, 5.398, 22.706], [9.021, 4.286, 22.999], [1.788, 1.7, 20.296], [10.676, 1.663, 18.352], [9.118, 6.668, 20.794], [2.023, 8.162, 24.466], [5.522, 9.533, 22.993], [5.997, 1.484, 20.172], [1.913, 0.071, 19.007], [2.023, 5.721, 24.523], [4.951, 0.061, 16.878], [7.266, 2.872, 22.518], [10.12, 3.004, 14.109], [7.364, 5.508, 13.669], [9.255, 5.414, 19.397], [3.23, 8.882, 18.383], [3.431, 7.745, 17.639], [7.715, 5.511, 14.996], [2.28, 7.351, 16.89], [0.465, 9.206, 15.284], [9.043, 5.268, 15.298], [7.475, 5.962, 19.004], [8.882, 2.109, 17.536], [3.885, 0.865, 16.62], [2.79, 1.071, 17.483], [1.767, 6.072, 16.976], [6.834, 5.793, 15.974], [3.852, 1.449, 15.411], [6.11, 8.73, 16.029], [5.736, 10.002, 15.844], [10.053, 4.959, 16.127], [8.338, 2.11, 15.813], [0.584, 6.002, 16.213], [10.911, 9.203, 18.559]]}, "run_times": ["melt and quench of 2 cells with the learned potential PET-MAD, 64 runs (165 atoms): 2,406 to 5,073 s each on 4 vCPUs (AMD EPYC, Intel Xeon).", "r²SCAN relaxation, 128 runs (165 atoms): 118 to 1,093 s each on 16 vCPUs (AMD EPYC, Intel Xeon).", "HSE06 single point, 4 runs (165 atoms): 463 to 652 s each on 16 vCPUs (AMD EPYC, Intel Xeon)."]}